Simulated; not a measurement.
{"formula": "KC6O3NH2Cl2", "space_group": "P-1", "property": "refractive index and optical absorption", "method": {"name": "r²SCAN+rVV10 by independent particles, moved to HSE06's gap, without excitons, local fields, phonons or spin–orbit coupling", "program": "dft", "known_error": "In our tests on 54 crystals with direct gaps over 1.2 eV, it missed the refractive index measured below the gap by 3% on average, while Abbe numbers were about a quarter too high, and absorption near the edge was often only half the measured."}, "notes": ["Local fields would lower the index and the absorption most for light polarised perpendicular to its layers. In our tests on four layered semiconductors, that index less the one within the layers was 0.2 to 0.6 too high, so a large birefringence may be half the real one, and a small one many times too small or of the wrong sign.", "The onsets share the error of HSE06's gap. In our tests on 150 semiconductors to which it gave 1 to 4 eV, HSE06 missed the measured gap by 0.3 eV on average, and was up to about 1 eV too narrow in ionic ones.", "Coordinates of k are in the reciprocal axes of the conventional cell.", "The remaining notes are on the crystal's structure and ground state.", "The gap in r²SCAN+rVV10 is typically 20 to 30% too narrow, by our tests."], "values": {"refractive_index_at_long_wavelengths": 1.9, "electronic_permittivity": 3.59, "refractive_index_at_589_nm": 2.19, "refractive_index_at_589_nm_by_polarisation": {"at 44° from a": 1.54, "at 12° from c": 2.15, "at 35° from b": 2.71}, "birefringence_at_long_wavelengths": 0.59, "birefringence_at_589_nm": 1.171, "abbe_number": null, "onset_of_direct_absorption_at_1_per_μm_eV": 2.19, "onset_above_band_gap_eV": 0.0, "onset_of_direct_absorption_at_10_per_μm_eV": 2.37, "direct_absorption_at_589_nm_per_μm": 0, "efficiency_of_an_ideal_solar_cell_0.5_μm_thick_by_direct_absorption_percent": 15.7}, "structure": {"cell": {"a": 4.321, "b": 6.66, "c": 14.718, "alpha": 88.63, "beta": 81.11, "gamma": 77.17}, "sites": [["K", "2i", 0.1753, 0.2, 0.4474], ["C", "2i", 0.1415, 0.9765, 0.7765], ["C", "2i", 0.1683, 0.0343, 0.8629], ["C", "2i", 0.2543, 0.0741, 0.693], ["C", "2i", 0.3163, 0.1984, 0.8734], ["C", "2i", 0.4188, 0.2339, 0.7097], ["C", "2i", 0.4423, 0.2959, 0.7987], ["O", "2i", 0.2116, 0.0173, 0.6156], ["O", "2i", 0.2809, 0.5346, 0.3474], ["O", "2i", 0.4221, 0.7211, 0.4452], ["N", "2i", 0.4245, 0.6689, 0.364], ["H", "2i", 0.0773, 0.9535, 0.9222], ["H", "2i", 0.4357, 0.5819, 0.1937], ["Cl", "2i", -0.0301, 0.7699, 0.7631], ["Cl", "2i", 0.3469, 0.272, 0.9832]], "relaxed_in": "r²SCAN+rVV10", "starting_structure": "a measured one from the Crystallography Open Database"}, "ground_state": {"method": "r²SCAN+rVV10", "program": "dft", "energy_above_hull_meV_per_atom": 484, "magnetic_order": "none"}, "notes_on_the_results": {"notes": ["Every transition is moved up by 0.69 eV, which makes the least direct gap 2.19 eV, as in HSE06. That is also its band gap.", "The transition across r²SCAN+rVV10's least direct gap, at the zone-boundary point k = (0.5, 0, 0.5), is weak: its Kane energy 2|p|²/m is 0.38 eV, as a mean over polarisations. That is summed over the 2 transitions within about 0.03 eV of the lowest. The first transition at that point whose mean Kane energy is 1 eV or more lies 2.78 eV higher.", "Some polarisation reaches 1 per μm at 2.19 eV, and at 2.43 eV all of them do, a spread of 0.24 eV. The first polarisation lies at 34° from b and the last at 49° from a, 85° apart.", "Up to 9 eV, the mean ε₂, smoothed, has 5 peaks, of which the lowest in energy and the most prominent are 2.9 at 2.7 eV, 1.6 at 3.9 eV, 5.6 at 5.4 eV and 2.7 at 6.2 eV.", "The mean index rises by 0.0639 from 656 to 486 nm, for an Abbe number of 18.7, which doesn't count, since the crystal absorbs at or near those wavelengths.", "Sunlight (AM1.5G) offers 10.7 mA/cm² above the band gap of 2.19 eV, of which a film 500 nm thick on a mirror, with no reflection at its front, absorbs 9.0. With only the radiative loss of a perfect absorber with that gap, a film's efficiency would be 15.7%.", "The remaining notes are on the crystal's structure and ground state.", "Its volume ends 7% smaller than in the measured structure from which it began. The calculation leaves out thermal and zero-point expansion."]}, "run_times": {"this_property": ["HSE06 single point with band energies (30 atoms, 30 k-points, bands at 6 k-points): 33 s on 32 vCPUs (AMD EPYC).", "r²SCAN+rVV10 single point with independent-particle optics, 2 runs (30 atoms, 48 k-points): 22 s (1 k-point for the optics, 43 empty bands) and 3.6 min (88 empty bands) on 16 vCPUs (AMD EPYC).", "Together these used 81 vCPU-minutes."]}}